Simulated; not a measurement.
{"step": "CH3C(O)O* → CH2C(O)O* + H*", "face": "Ru(10-11)", "about": "Part of a network of reactions for the thermal atomic layer deposition of Ru on itself. The slab was cut from the crystal at rev-vdW-DF2's lattice (a = 2.711, c = 4.276 Å), and is 6.5 Å thick, with its lowest 50% of atoms held. In rev-vdW-DF2 its surface energy is 10% above that of the lowest face that was tried, (0001). In rev-vdW-DF2's tests of this slab with Cl, CO and an adatom, a finer k-mesh than the energies' moved an energy of adsorption by up to 0.02 eV (1.0%), a wider cell (where the site was the same) by 0.008 eV (0.4%), and more held layers by 0.09 eV (4.8%), where the percentages are of those energies' mean size.", "method": "Plane-wave PAW DFT in our DFT code. rev-vdW-DF2 made the structures and vibrations, from starts that learned potentials proposed, and r²SCAN+rVV10, optB88-vdW and RPBE are single points on those structures. optB88-vdW is close kin to rev-vdW-DF2, so their agreement shows little, and RPBE has no dispersion, so it binds large fragments too weakly. A star marks what is adsorbed. Each fragment is alone in its cell on a clean face, where a film that grows is crowded and rough. Energies are electronic, with no zero-point energy unless they say so. The slab is Ru56, with its lowest 28 atoms held, in a cell of 0.93 nm² by 25 Å, with a dipole correction. Its k-mesh is 2×2 shifted for structures and 3×3 for energies, which are extrapolated from a Gaussian smearing of 0.2 eV. Each energy had a search for lower electronic states. rev-vdW-DF2's also tested for a magnet, and the other methods have spin only where it found one. Wavenumbers are with the slab held still, so by the reduced mass the stretch of a bond to one of its atoms is too low, by up to about half where that atom is much the lighter. Reactants and products are each at their lowest found, and apart, from runs that aren't among those timed here. Atoms count as bonded within 1.22 times the sum of their covalent radii plus 0.1 Å, and hollows of different stacking aren't told apart.", "search": "The learned potential PET-MAD began 18 scans and 40 guesses with the bonds half made, and refined the lowest, which it also tried at 24 other places. Another learned potential climbed from 32 copies of the lowest tops. DFT tried 3 of the lowest paths, and a lower one may exist. Moves between sites and conformers are taken to be faster than the step. One calculator jumped between all these structures, which is the likely cause of any warning on its trajectory's energy.", "known_errors": ["Against 15 barriers of small molecules on Ru, Rh, Ir and NiAl, derived from measurements (three are those of functionals that match molecular beams, one of them RPBE), the mean absolute error was 0.41 eV (46% of the mean size) in rev-vdW-DF2, 0.50 (55%) in r²SCAN+rVV10, 0.35 (39%) in optB88-vdW and 0.16 (18%) in RPBE. On average rev-vdW-DF2 put the 7 from the gas 0.56 eV (77%) too low, the 5 splittings on the surface 0.29 eV (31%) too low and the 3 recombinations 0.28 eV (22%) too high. In rev-vdW-DF2, 29 differences between them of over 0.2 eV (0.87 on average) were 58% off, and 86% had the right sign. So rev-vdW-DF2 missed our pass mark (0.2 eV and 25%, with differences under 50% off and 85% right in sign). RPBE met it. Trends between faces are barely tested. No measured case had a halogen, a precursor or a large ligand, or was on Mo or a silicide.", "A random 162 steps were searched again on PET-MAD alone, about three times as hard and from another seed. In rev-vdW-DF2 its top was over 0.1 eV lower (about 14% of a typical barrier) in 24, and that much higher in 11. Only 10 of the lower ones were converged saddles that lead to the products, and those were at most 0.5 eV lower.", "As a test of the program alone, VASP made r²SCAN+rVV10 single points on the same structures for 1099 steps of smaller fragments without spin. Its barriers differed from our DFT code's by a mean 0.004 eV (0.6% of their mean size), and by at most 0.03."], "outcome": "The top is a saddle that was converged on DFT's forces, with a negative curvature along its mode. DFT relaxations from its two sides gave the structures before and after it. Those could stop at 0.05 eV/Å, so either may be a shelf and no true minimum.", "top_above_the_reactants_eV": {"rev-vdW-DF2": 0.69, "r²SCAN+rVV10": 0.6, "optB88-vdW": 0.83, "RPBE": 1.24, "range": "0.64 eV, 76% of their mean size (0.23 eV without RPBE)"}, "reaction_energy_eV": {"rev-vdW-DF2": -0.15, "r²SCAN+rVV10": -0.34, "optB88-vdW": 0.01, "RPBE": 0.47, "range": "0.81 eV, 334% of their mean size (0.35 eV without RPBE)", "signs": "differ, but only by RPBE's"}, "rates": {"about": "By transition-state theory, at kT/h over the highest in free energy of the top and the two sides, with no tunnelling, diffusion or count of equivalent paths. Where two fragments meet, a constant is per site, and is to be multiplied by both coverages. The adsorbate's atoms vibrate harmonically on a rigid slab, with imaginary modes and those under 50 cm⁻¹ raised to that, which understates the entropy of what is loosely bound.", "°C": [200, 300, 400], "forward": {"rev-vdW-DF2_zero_point_change_to_the_top_eV": -0.16, "rev-vdW-DF2_prefactor_over_the_top_at_300_°C_per_s": "2.1e+11", "log10_rate_constant_per_s": {"rev-vdW-DF2": [5.7, 6.7, 7.4], "r²SCAN+rVV10": [6.6, 7.4, 8.0], "optB88-vdW": [4.2, 5.5, 6.4], "RPBE": [-0.2, 1.9, 3.3], "range": [6.8, 5.5, 4.7], "range_without_RPBE": [2.4, 1.9, 1.6]}}, "backward": {"rev-vdW-DF2_zero_point_change_to_the_top_eV": 0.0, "rev-vdW-DF2_prefactor_over_the_top_at_300_°C_per_s": "1.1e+13", "log10_rate_constant_per_s": {"rev-vdW-DF2": [4.0, 5.6, 6.8], "r²SCAN+rVV10": [2.9, 4.7, 6.0], "optB88-vdW": [4.2, 5.8, 6.9], "RPBE": [4.7, 6.2, 7.3], "range": [1.8, 1.5, 1.3], "range_without_RPBE": [1.3, 1.1, 0.9]}}}, "in_rev-vdW-DF2": {"apart": {"CH3C(O)O*": "O to 1 Ru (×2)", "CH2C(O)O*": "C to 1 Ru (×2); O to 2 Ru; O to 1 Ru", "H*": "H to 3 Ru"}, "along_the_path": {"before": {"eV_against_the_top_on_the_structures_mesh": -0.2, "parting_C1–H4_Å": 1.16, "bonded": "C to 1 Ru; H to 1 Ru; C to 2 Ru; O to 1 Ru; O to 2 Ru"}, "top": {"eV_against_the_top_on_the_structures_mesh": 0.0, "parting_C1–H4_Å": 1.51, "bonded": "C to 1 Ru; H to 1 Ru; C to 2 Ru; O to 1 Ru; O to 2 Ru"}, "after": {"eV_against_the_top_on_the_structures_mesh": -0.61, "parting_C1–H4_Å": 2.63, "bonded": "C to 1 Ru (×2); H to 3 Ru; O to 1 Ru; O to 2 Ru"}}, "at_the_top": {"bonds_to_the_slab_Å": {"C1–Ru(s)": [2.28], "H4–Ru(s)": [1.67], "C5–Ru(s)": [2.38, 2.54], "O6–Ru(s)": [2.06], "O7–Ru(s)": [2.11, 2.17]}, "own_bonds_Å": {"C1–H2": 1.09, "C1–H3": 1.09, "C1–C5": 1.45, "C5–O6": 1.31, "C5–O7": 1.37}, "bader_charge_e": -0.89, "bader_charges_e": {"C1": -0.08, "H2": 0.07, "H3": 0.07, "H4": -0.02, "C5": 1.14, "O6": -1.06, "O7": -1.01}, "work_function_eV": {"clean": 5.2, "with_it": 4.81}, "d_band_centre_of_the_bonded_atoms_when_clean_eV": -1.38, "largest_move_of_a_slab_atom_Å": 0.14, "wavenumbers_cm-1": "865i 130 157 201 290 302 355 409 465 582 634 814 871 1016 1073 1169 1291 1396 1844 3011 3095", "structure_Å": "C1 0.00 0.00 2.37; H2 0.24 0.89 2.96; H3 -0.69 -0.70 2.85; H4 -1.09 0.67 1.56; C5 1.17 -0.61 1.76; O6 2.34 -0.03 1.77; O7 1.14 -1.96 1.49; Ru(s) -0.30 0.33 0.13; Ru(s) 2.39 0.31 -0.26; Ru(s) 2.37 -2.42 -0.25; Ru(s) -0.34 -2.45 0.06"}}, "run_times": ["a search for a fragment's poses with the learned potential PET-MAD (63 atoms): 345 s on 16 vCPUs (AMD EPYC).", "a search for a step's saddles with the learned potential PET-MAD (63 atoms): 884 s on 16 vCPUs (Intel Xeon).", "rev-vdW-DF2 search for a saddle and its ends in our DFT code, with the learned potential PET-MAD choosing the steps (63 atoms): 769 s on 16 vCPUs (Intel Xeon).", "rev-vdW-DF2 relaxation of a slab in our DFT code (56 atoms): 27 s on 16 vCPUs (AMD EPYC).", "rev-vdW-DF2 single point on a slab in our DFT code, with a search for lower electronic states, 3 runs (56 to 63 atoms): 19 to 386 s each on 16 vCPUs (AMD EPYC).", "r²SCAN+rVV10 single point on a slab in our DFT code, with a search for lower electronic states, 2 runs (56 to 63 atoms): 107 to 177 s each on 16 vCPUs (AMD EPYC).", "optB88-vdW single point on a slab in our DFT code, with a search for lower electronic states, 2 runs (56 to 63 atoms): 46 to 68 s each on 16 vCPUs (AMD EPYC, Intel Xeon).", "RPBE single point on a slab in our DFT code, with a search for lower electronic states, 2 runs (56 to 63 atoms): 29 to 62 s each on 16 vCPUs (AMD EPYC).", "searches for saddles and their ends with a learned potential, and not DFT (63 atoms): 20 s on one shared H100.", "rev-vdW-DF2 force constants of an adsorbate by finite differences in our DFT code, 2 runs (63 atoms): 388 to 683 s each on 16 vCPUs (AMD EPYC, Intel Xeon)."]}